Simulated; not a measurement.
{"formula": "Ba3Cu3Si2", "space_group": "R-3m", "property": "electric field gradients and quadrupole couplings", "method": {"name": "r²SCAN", "program": "dft", "known_error": "In our tests on 74 crystals, 83 quadrupole couplings of various elements lay typically 10% from the measured ones, and within 25% four times in five, though small ones can be far off."}, "notes": ["The gradients are for atoms at rest. Vzz is the tensor's principal value of largest size. A coupling is the size of eQVzz/h, for the isotope's tabulated quadrupole moment Q (Stone, IAEA, INDC(NDS)-0833, 2021). A site's number counts its element's sites in the structure's order."], "caution": "Some of these results are doubtful; see the notes after them.", "structure": {"cell": {"a": 5.808, "c": 20.339}, "sites": [["Ba", "3a", 0, 0, 0], ["Ba", "6c", 0, 0, 0.4139], ["Cu", "9d", 0.5, 0, 0.5], ["Si", "6c", 0, 0, 0.248]], "relaxed_in": "r²SCAN", "starting_structure": "a calculated one, made by putting other elements into a structure from the Materials Project or the Crystallography Open Database and relaxing it with the learned potential PET-OMat"}, "values": {"sites": {"Ba1": {"Vzz_1e21_V_per_m2": -6.01, "asymmetry": 0.0, "isotope": "137Ba", "quadrupole_coupling_size_MHz": 34.3, "highest_NQR_line_MHz": 17.1}, "Ba2": {"Vzz_1e21_V_per_m2": 6.56, "asymmetry": 0.0, "isotope": "137Ba", "quadrupole_coupling_size_MHz": 37.4, "highest_NQR_line_MHz": 18.7}, "Cu": {"Vzz_1e21_V_per_m2": -6.68, "asymmetry": 0.17, "Vzz_axis": "towards a neighbouring Si", "isotope": "63Cu", "quadrupole_coupling_size_MHz": 35.6, "highest_NQR_line_MHz": 17.9}, "Si": {"Vzz_1e21_V_per_m2": -0.08, "asymmetry": 0.0}}}, "ground_state": {"method": "r²SCAN", "program": "dft", "energy_above_hull_meV_per_atom": 23, "magnetic_order": "none"}, "notes_on_the_results": {"notes": ["By Löwdin's projections, Cu's d orbitals hold 9.75 electrons, and dxy + dx²−y² − (dxz + dyz)/2 − dz² is +0.08, with z along the axis of Vzz. These counts move charge from anions to cations, so they compare only between sites with like neighbours, and to about 0.03 electron. A positive imbalance makes Vzz more positive, but uneven p orbitals, which aren't counted, often outweigh it.", "At Ba1, Ba2 and Si, a coarser mesh of k-points may change the gradient by up to a quarter, or by 0.04 × 10²¹ V/m² where it is small."]}, "run_times": {"this_property": ["r²SCAN single point with electric field gradients, 2 runs (8 atoms): 11 s (11×11×11 k-mesh) and 17 s (1,960 k-points) on 16 vCPUs (AMD EPYC).", "r²SCAN single point (8 atoms, 675 k-points): 26 s on 4 vCPUs (AMD EPYC).", "Together these used 9.2 vCPU-minutes."]}}